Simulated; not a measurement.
{"formula": "Mg2Co", "space_group": "Fddd", "property": "magnetic ground state among collinear orders", "method": {"name": "r²SCAN", "program": "dft", "known_error": "On metals of V to Ni other than oxides and halides in our tests, it told rightly whether a magnet has a net moment or is an antiferromagnet in 82 of 96, made strong magnets' net moments 14% too large on average, and gave moments to 13 of 22 that have no magnetic order. Its competing phases and elements may have used any of our builds. Put on one zero, their energies agreed within 0.13 meV per atom in nine of ten, but about one magnetic run in fifty ended in another state."}, "notes": ["The moments are spins alone, and a site's is that within a sphere whose radius is about 0.4 of its atom's shortest bond.", "A label such as Mg1 counts that element's sites, in the structure's order.", "The polarisation is averaged over about 0.1 eV.", "Moments that are too large can reverse the polarisation's sign, as they do in iron.", "r²SCAN puts the magnetic metals Cr, Fe and Co too low in energy beside many of their compounds, so one that has been made can seem unstable, most of all where that element is among its competing phases.", "In our tests r²SCAN made most magnetic metals' net moments too large, a few by over half. A weak moment can be several times too large, and even a large one may not be real."], "caution": "Some of these results are doubtful; see the notes after them.", "values": {"magnetic_order": "ferromagnetic", "kind_of_order_is_decided_in_this_method": true, "net_moment_μB_per_formula_unit": 1.09, "magnetisation_T": 0.25, "site_moments_μB": {"Mg1": -0.05, "Mg2": -0.05, "Co": 1.43}, "spin_polarisation_at_fermi_level_percent": 24, "list_of_orders": [{"order": "parallel spins", "energy_meV_per_magnetic_atom": 0}, {"order": "spins opposed in none of the Co–Co pairs at 2.54 Å and half at 4.59 Å", "energy_meV_per_magnetic_atom": 36}, {"order": "spins opposed in none of the Co–Co pairs at 2.54 Å and all at 4.59 Å", "energy_meV_per_magnetic_atom": 60}, {"order": "spins opposed in 1/4 of the Co–Co pairs at 2.54 Å and none at 4.59 Å", "energy_meV_per_magnetic_atom": 100}, {"order": "spins opposed in all of the Co–Co pairs at 2.54 Å and none at 4.59 Å", "energy_meV_per_magnetic_atom": 263}]}, "structure": {"origin_choice": 2, "cell": {"a": 5.208, "b": 8.704, "c": 18.083}, "sites": [["Mg", "16f", 0.125, 0.2903, 0.125], ["Mg", "16g", 0.125, 0.125, 0.5395], ["Co", "16g", 0.125, 0.125, 0.2519]], "relaxed_in": "r²SCAN", "starting_structure": "a calculated one from the Open Quantum Materials Database"}, "ground_state": {"method": "r²SCAN", "program": "dft", "energy_above_hull_meV_per_atom": 86}, "notes_on_the_results": {"notes": ["By their coarse meshes of k-points, the list's energies can be several meV off.", "This is the lowest state found from 11 collinear starts. The list's distances and energies, per Co, are from rougher runs with fewer k-points, on the structure relaxed from parallel spins. With the two compared states relaxed and with the full k-points, the best other state lies 32 meV per Co higher. The list leaves out further states, from +143 up."]}}